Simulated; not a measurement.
{"formula": "Ba2PdCu2", "space_group": "C2/m", "property": "plasma frequency and Fermi velocity", "method": {"name": "r²SCAN", "program": "The DFT code and BoltzTraP2 26.3.1", "known_error": "In our tests on 28 metals, its plasma frequencies missed the measured ones by 13% in the median and were mostly too high, most of all in the magnets Fe and FeSn, at 1.7 and 2.6 times the measured."}, "notes": ["BoltzTraP2 interpolated the bands from 1713 irreducible k-points. The sums over the Fermi surface are at 300 K, without spin–orbit coupling. The plasma frequency is Drude's, unscreened. All electrons are taken to have one mean free path λ, which isn't calculated. Correlations that make electrons heavier are left out."], "values": {"plasma_frequency_eV": 2.7, "rms_fermi_velocity_1e5_m_per_s": 3.98, "resistivity_times_mean_free_path_1e-16_ohm_m2": 28.7, "lowest_plasma_frequency_eV": 2.3, "highest_plasma_frequency_eV": 3.09, "resistivity_times_mean_free_path_along_best_axis_1e-16_ohm_m2": 21.4, "resistivity_times_mean_free_path_along_worst_axis_1e-16_ohm_m2": 38.2}, "structure": {"cell": {"a": 11.71, "b": 4.496, "c": 11.686, "beta": 115.6}, "sites": [["Ba", "4i", 0.097, 0, 0.3902], ["Ba", "4i", 0.2973, 0, 0.8641], ["Pd", "4i", 0.4358, 0, 0.1838], ["Cu", "4i", 0.0335, 0, 0.9147], ["Cu", "4i", 0.4056, 0, 0.3912]], "relaxed_in": "r²SCAN", "starting_structure": "a calculated one from the Alexandria database"}, "ground_state": {"method": "r²SCAN", "program": "dft", "energy_above_hull_meV_per_atom": 64, "magnetic_order": "none"}, "notes_on_the_results": {"notes": ["The plasma frequency is 3.09 eV at 5° from c, 2.64 along b and 2.30 at 5° from the normal to the bc plane, with a root mean square of 2.70. On their own k-mesh, these sums have 0.49 states per eV and atom at the Fermi level.", "The resistivity times λ is 21.4 × 10⁻¹⁶ Ω m² at 3° from c, 31.5 along b and 38.2 at 3° from the normal to the bc plane, with a harmonic mean of 28.7."]}, "run_times": {"this_property": ["r²SCAN single point with band energies, 8 runs (10 atoms, 200 k-points): from 13 s (bands at 82 k-points) to 49 s (bands at 856 k-points) on 16 vCPUs, summing to 4.0 min.", "BoltzTraP2, band interpolation and Boltzmann transport, 4 runs (10 atoms, 5 bands): from 2 s (82 irreducible k-points) to 13 s (1,713 irreducible k-points) on 4 vCPUs (AMD EPYC), summing to 21 s.", "Together these used 65 vCPU-minutes."]}}